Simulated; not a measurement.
{"formula": "Ti4NbPd3", "space_group": "P4/mmm", "property": "orbital make-up of the electronic states", "method": {"name": "r²SCAN, with Löwdin's projections of the states", "program": "our DFT code", "known_error": "In our tests on 61 crystals, our DFT code and VASP agreed within 0.05 eV on a centre and 1 point on a share nine times in ten, but another choice of orbitals often changes a share by 10 to 60% of itself, and typically moves a centre by 0.1 eV, or by 0.3 for an early metal's d and 0.7 for a metal's p."}, "notes": ["Our DFT code projects the states on free atoms' orbitals, made orthogonal by Löwdin's method, and our own script averages over energy, so counts and shares are approximate.", "A shell's centre is the mean energy of the middle 80% of its filled states, over all its element's atoms, and its marks are the means around their 10% and 90% points. Its count includes its share of the bonds, so a formally empty shell has one too.", "Energies are from the Fermi level, and states are counted down to −12 eV, or −17 for Ti 3d and Nb 4d. A shell may have gaps between its marks, so its centre is a mean and needn't be a level. Weight in a distant band can pull a mark far out, and the centre too.", "Densities of states are of both spins, and are converged to about 5%, except beside narrow peaks and in dips. Those at the Fermi level are averaged over about 0.1 eV, so beside a steep edge they take in its tail.", "The rest of the states lies in shells that aren't named, such as most elements' outer s, or in no orbital, as between the atoms. Most metals' empty p shells aren't projected on, so their neighbours' counts and shares take in part of that weight.", "The remaining notes are on the crystal's structure and ground state.", "r²SCAN can give a metal moments that are too large, or that the real one lacks, and can choose the wrong order."], "structure": {"cell": {"a": 3.277, "c": 11.998}, "sites": [["Ti", "2g", 0, 0, 0.1288], ["Ti", "2g", 0, 0, 0.3806], ["Nb", "1c", 0.5, 0.5, 0], ["Pd", "1d", 0.5, 0.5, 0.5], ["Pd", "2h", 0.5, 0.5, 0.2621]], "relaxed_in": "r²SCAN", "starting_structure": "a calculated one from the Alexandria database"}, "values": {"filled_shells": {"Ti 3d": {"electrons_per_atom": 2.8, "centre_eV": -1.75, "lower_mark_eV": -4.6, "upper_mark_eV": -0.2}, "Nb 4d": {"electrons_per_atom": 4.5, "centre_eV": -1.47, "lower_mark_eV": -3.2, "upper_mark_eV": -0.4}, "Pd 4d": {"electrons_per_atom": 9.2, "centre_eV": -3.99, "lower_mark_eV": -5.1, "upper_mark_eV": -2.5}}, "states_at_the_fermi_level_per_eV_per_atom": 0.79, "mean_states_per_eV_per_atom_in_ranges_from_the_fermi_level": {"−1.5 to 0 eV": 0.98, "−0.3 to 0 eV": 0.99, "0 to 0.3 eV": 0.93, "0 to 1.5 eV": 1.2}, "shares_at_the_fermi_level_percent": {"Ti 3d": 61, "Nb 4d": 13, "Pd 4d": 10, "the rest": 16}, "states_at_the_fermi_level_per_eV_per_atom_of_its_element": {"Ti 3d": 0.97, "Nb 4d": 0.83, "Pd 4d": 0.2}}, "ground_state": {"method": "r²SCAN", "program": "our DFT code", "energy_above_hull_meV_per_atom": 50, "magnetic_order": "antiferromagnetic"}, "notes_on_the_results": {"notes": ["Within 1.5 eV of the Fermi level the density of states, per eV and atom and averaged over about 0.1 eV, is highest (1.52) at +0.40 eV. Within 1.5 eV of the Fermi level it is lowest (0.69) at the lower end of that range."]}, "run_times": {"this_property": ["Our DFT code, r²SCAN single point with density of states (16 atoms, 8×8×8 k-mesh, 15×15×15 k-mesh for the density of states, spin-polarised): 99 s on 16 vCPUs (AMD EPYC)."]}}